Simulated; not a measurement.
{"formula": "LaPd2Sn2", "space_group": "P2_1/m", "property": "relaxed structure and formation energy", "method": {"name": "r²SCAN", "program": "dft", "known_error": "On alloys and other crystals with few anions or none in our tests, it missed measured formation enthalpies by 0.05 eV per atom and volumes by 1.5% on average. Its competing phases and elements may have used any of our builds. Put on one zero, their energies agreed within 0.13 meV per atom in nine of ten, but about one magnetic run in fifty ended in another state."}, "notes": ["A learned potential took the relaxation's first steps, and DFT finished it. No distortion of lower symmetry was looked for, except any that an order of spins or orbitals brings, so the crystal may be unstable against one.", "The values with spin–orbit coupling rest on a further run, with no atom moved. All the others leave it out.", "The hull is built from a list of measured and predicted phases of these elements, in the same method. Most of those were relaxed by a learned potential and then loosely by DFT, which in a few left the potential's cell as it was.", "In our tests the cohesive energies of 22 transition metals missed by 0.4 eV per atom on average, and a compound carries its elements' errors in proportion.", "The states at the Fermi level are averaged over about 0.1 eV.", "A label such as Pd1 counts that element's sites, in the structure's order.", "The formation energy is relative to double hcp La, fcc Pd (ferromagnetic in r²SCAN, unlike the real metal; the moments lower that metal by about 10 meV per Pd atom) and grey Sn.", "r²SCAN puts grey tin, the reference for Sn, about 0.1 eV per atom too far below white tin, the metal (against the real difference in Mehl et al., arXiv:2010.07168). So a metal's formation energy can be about 0.1 eV too high for each Sn atom, as our fit to measured intermetallics also finds, with a wide scatter. That changes its energy above the hull only where elemental Sn is a competing phase."], "caution": "Some of these results are doubtful; see the notes after them.", "values": {"formation_energy_eV_per_atom": -0.864, "energy_above_hull_meV_per_atom": 0, "cohesive_energy_eV_per_atom": 4.59, "band_gap_eV": 0.0, "states_at_fermi_level_per_eV_per_atom": 0.53, "unenhanced_sommerfeld_coefficient_mJ_per_K2_per_mol_of_atoms": 1.25, "density_g_per_cm3": 8.59, "volume_Å3_per_atom": 22.78, "magnetic_order": "none", "formation_energy_with_spin_orbit_eV_per_atom": -0.861, "band_gap_with_spin_orbit_eV": 0.0, "states_at_fermi_level_with_spin_orbit_per_eV_per_atom": 0.53, "dimensions_of_bonding": 3, "is_polar": false, "nearest_neighbours_Å": {"Pd–Sn": 2.62, "La–Pd": 3.29}, "neighbours": {"La": "8 Pd at 3.29 to 3.65 Å and 8 Sn (2 at 3.49, 4 at 3.56 and 2 at 3.57 Å) [1 more Sn at 3.89 Å]", "Pd1": "5 Sn (1 at 2.62 and 4 at 2.69 Å) and 4 La (2 at 3.54 and 2 at 3.55 Å)", "Pd2": "4 Sn (1 at 2.66, 2 at 2.67 and 1 at 2.68 Å), 2 Pd at 3.05 Å and 4 La (1 at 3.29, 2 at 3.47 and 1 at 3.65 Å) [2 more Pd at 3.53 Å]", "Sn1": "5 Pd at 2.62 to 2.68 Å and 4 La (2 at 3.49 and 2 at 3.56 Å) [1 more La at 3.89 Å]", "Sn2": "4 Pd at 2.69 Å, 4 Sn (2 at 3.28 and 2 at 3.29 Å) and 4 La (2 at 3.56 and 2 at 3.57 Å) [distorted cuboctahedron]"}, "lowest_mixture_of_other_formulas": [{"formula": "La3Pd4Sn6", "space_group": "Pnma", "share_of_atoms": 0.52, "formation_energy_eV_per_atom": -0.867, "structure_is_from": "the Materials Project"}, {"formula": "LaPd3Sn2", "space_group": "Pnma", "share_of_atoms": 0.48, "formation_energy_eV_per_atom": -0.813, "structure_is_by_analogy": true}], "energy_above_that_mixture_meV_per_atom": -23}, "structure": {"cell": {"a": 4.653, "b": 4.635, "c": 10.566, "beta": 91.2}, "sites": [["La", "2e", 0.2397, 0.25, 0.244], ["Pd", "2e", 0.2564, 0.25, 0.6287], ["Pd", "2e", 0.7867, 0.25, 0.0009], ["Sn", "2e", 0.2778, 0.25, 0.877], ["Sn", "2e", 0.7506, 0.25, 0.5002]], "relaxed_in": "r²SCAN", "before_relaxation": {"source": "a calculated one from the Alexandria database", "space_group": "P2_1/m", "cell": {"a": 4.665, "b": 4.649, "c": 10.785, "beta": 90.81}, "sites": [["La", "2e", 0.2421, 0.25, 0.2426], ["Pd", "2e", 0.2532, 0.25, 0.6304], ["Pd", "2e", 0.7745, 0.25, 0], ["Sn", "2e", 0.2689, 0.25, 0.8742], ["Sn", "2e", 0.7495, 0.25, 0.5005]]}}, "notes_on_the_results": {"notes": ["Another structure of this formula, one built by analogy with a form of CePd₂Sn₂, in space group P4/nmm, lies 2 meV per atom above the crystal, which counts as a tie, and has nearly the same volume.", "No lower state came from starting with parallel or opposed spins."]}, "run_times": {"relaxation_and_ground_state": ["The learned potential PET-MAD, first guess at the structure, which DFT may not use (10 atoms): 14 s on 4 vCPUs (AMD EPYC).", "r²SCAN single point, 3 runs (10 atoms): from 12 s (144 k-points, light settings) to 17 s (50 k-points, spin-polarised) on 4 vCPUs (AMD EPYC), summing to 45 s.", "r²SCAN single point, 9 runs: from 10 s (10 atoms, 144 k-points, spin-polarised, light settings) to 29 s (20 atoms, 72 k-points, spin-polarised, light settings) on 16 vCPUs (AMD EPYC), summing to 2.3 min.", "r²SCAN relaxation, 2 runs (10 atoms): 19 s (160 k-points, 6 steps) and 26 s (384 k-points, 5 steps) on 16 vCPUs (AMD EPYC).", "r²SCAN single point with band energies (10 atoms, 196 k-points, bands at 283 k-points): 20 s on 16 vCPUs (AMD EPYC).", "r²SCAN single point with density of states (10 atoms, 96 k-points, 768-point k-mesh for the density of states): 16 s on 16 vCPUs (AMD EPYC).", "r²SCAN+SOC single point with density of states (10 atoms, 96 k-points, 768-point k-mesh for the density of states): 37 s on 16 vCPUs (AMD EPYC).", "Together these used 72 vCPU-minutes."]}}